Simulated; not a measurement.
{"step": "C6H6* → cyclo[CCHCHCHCHCH]* + H*", "abbreviations": {"C6H6": "benzene, C6H6"}, "face": "Ir(100)", "about": "Part of a network of reactions for the thermal atomic layer deposition of Ir on itself. The slab was cut from the crystal at rev-vdW-DF2's lattice (a = 3.859 Å), and is 7.7 Å thick, with its lowest 60% of atoms held. In rev-vdW-DF2 its surface energy is 22% above that of the lowest face that was tried, (111). In rev-vdW-DF2's tests of this slab with Cl, CO and an adatom, a finer k-mesh than the energies' moved an energy of adsorption by up to 0.009 eV (0.5%), a wider cell (where the site was the same) by 0.02 eV (0.9%), and more held layers by 0.06 eV (3.3%), where the percentages are of those energies' mean size. This face is as it was cut. A real clean Ir(100) takes on a denser, nearly hexagonal top layer, which many adsorbates undo, and which wasn't calculated.", "method": "Plane-wave PAW DFT in our DFT code. rev-vdW-DF2 made the structures and vibrations, from starts that learned potentials proposed, and r²SCAN+rVV10, optB88-vdW and RPBE are single points on those structures. optB88-vdW is close kin to rev-vdW-DF2, so their agreement shows little, and RPBE has no dispersion, so it binds large fragments too weakly. A star marks what is adsorbed. Each fragment is alone in its cell on a clean face, where a film that grows is crowded and rough. Energies are electronic, with no zero-point energy unless they say so. The slab is Ir80, with its lowest 48 atoms held, in a cell of 1.19 nm² by 25 Å, with a dipole correction. Its k-mesh is 2×2 shifted for structures and 3×3 shifted for energies, which are extrapolated from a Gaussian smearing of 0.2 eV. Each energy had a search for lower electronic states. rev-vdW-DF2's also tested for a magnet, and the other methods have spin only where it found one. Wavenumbers are with the slab held still, so by the reduced mass the stretch of a bond to one of its atoms is too low, by up to about half where that atom is much the lighter. Reactants and products are each at their lowest found, and apart, from runs that aren't among those timed here. Free molecules and solids were relaxed in rev-vdW-DF2 too, in cells and meshes of their own, and each method has one cutoff for them and the slab. Atoms count as bonded within 1.22 times the sum of their covalent radii plus 0.1 Å, and hollows of different stacking aren't told apart.", "search": "The learned potential PET-MAD began 18 scans and 40 guesses with the bonds half made, and refined the lowest, which it also tried at 24 other places. Another learned potential climbed from 32 copies of the lowest tops. DFT tried 3 of the lowest paths, and a lower one may exist. Moves between sites and conformers are taken to be faster than the step. One calculator jumped between all these structures, which is the likely cause of any warning on its trajectory's energy.", "known_errors": ["Against 15 barriers of small molecules on Ru, Rh, Ir and NiAl, derived from measurements (three are those of functionals that match molecular beams, one of them RPBE), the mean absolute error was 0.41 eV (46% of the mean size) in rev-vdW-DF2, 0.50 (55%) in r²SCAN+rVV10, 0.35 (39%) in optB88-vdW and 0.16 (18%) in RPBE. On average rev-vdW-DF2 put the 7 from the gas 0.56 eV (77%) too low, the 5 splittings on the surface 0.29 eV (31%) too low and the 3 recombinations 0.28 eV (22%) too high. In rev-vdW-DF2, 29 differences between them of over 0.2 eV (0.87 on average) were 58% off, and 86% had the right sign. So rev-vdW-DF2 missed our pass mark (0.2 eV and 25%, with differences under 50% off and 85% right in sign). RPBE met it. Trends between faces are barely tested. No measured case had a halogen, a precursor or a large ligand, or was on Mo or a silicide.", "A random 162 steps were searched again on PET-MAD alone, about three times as hard and from another seed. In rev-vdW-DF2 its top was over 0.1 eV lower (about 14% of a typical barrier) in 24, and that much higher in 11. Only 10 of the lower ones were converged saddles that lead to the products, and those were at most 0.5 eV lower.", "As a test of the program alone, VASP made r²SCAN+rVV10 single points on the same structures for 1099 steps of smaller fragments without spin. Its barriers differed from our DFT code's by a mean 0.004 eV (0.6% of their mean size), and by at most 0.03."], "outcome": "The top is a saddle that was converged on DFT's forces, with a negative curvature along its mode. DFT relaxations from its two sides gave the structures before and after it. Those could stop at 0.05 eV/Å, so either may be a shelf and no true minimum.", "top_above_the_reactants_eV": {"rev-vdW-DF2": 1.35, "r²SCAN+rVV10": 1.35, "optB88-vdW": 1.43, "RPBE": 1.41, "range": "0.08 eV, 6% of their mean size (0.08 eV without RPBE)"}, "top_above_the_free_molecule_eV": {"rev-vdW-DF2": -1.76, "r²SCAN+rVV10": -2.22, "optB88-vdW": -1.48, "RPBE": -0.01, "range": "2.21 eV, 162% of their mean size (0.74 eV without RPBE)", "signs": "too near zero to tell"}, "reaction_energy_eV": {"rev-vdW-DF2": 0.66, "r²SCAN+rVV10": 0.6, "optB88-vdW": 0.72, "RPBE": 0.72, "range": "0.12 eV, 18% of their mean size (0.12 eV without RPBE)", "signs": "agree"}, "rates": {"about": "By transition-state theory, at kT/h over the highest in free energy of the top and the two sides, with no tunnelling, diffusion or count of equivalent paths. Where two fragments meet, a constant is per site, and is to be multiplied by both coverages. The adsorbate's atoms vibrate harmonically on a rigid slab, with imaginary modes and those under 50 cm⁻¹ raised to that, which understates the entropy of what is loosely bound.", "°C": [200, 300, 400], "forward": {"rev-vdW-DF2_zero_point_change_to_the_top_eV": -0.17, "rev-vdW-DF2_prefactor_over_the_top_at_300_°C_per_s": "3.2e+12", "log10_rate_constant_per_s": {"rev-vdW-DF2": [-0.1, 2.1, 3.7], "r²SCAN+rVV10": [-0.2, 2.1, 3.7], "optB88-vdW": [-1.0, 1.4, 3.1], "RPBE": [-0.8, 1.6, 3.3], "range": [0.9, 0.7, 0.6], "range_without_RPBE": [0.9, 0.7, 0.6]}}, "backward": {"rev-vdW-DF2_zero_point_change_to_the_top_eV": -0.01, "rev-vdW-DF2_prefactor_over_the_top_at_300_°C_per_s": "7.1e+12", "log10_rate_constant_per_s": {"rev-vdW-DF2": [5.5, 6.8, 7.8], "r²SCAN+rVV10": [4.8, 6.3, 7.3], "optB88-vdW": [5.3, 6.7, 7.6], "RPBE": [5.5, 6.8, 7.8], "range": [0.7, 0.5, 0.5], "range_without_RPBE": [0.7, 0.5, 0.5]}}, "from_the_gas": {"about": "Of an ideal gas that is trapped at every collision, and then either leaves or takes this step, on 15 sites a nm².", "collisions_per_site_and_s_at_10_Pa": [9100.0, 8300.0, 7700.0], "log10_chance_per_collision": {"rev-vdW-DF2": [0.0, 0.0, 0.0], "r²SCAN+rVV10": [0.0, 0.0, 0.0], "optB88-vdW": [0.0, 0.0, 0.0], "RPBE": [-3.3, -3.5, -3.5], "range": [3.3, 3.5, 3.5], "range_without_RPBE": [0.0, 0.0, 0.0]}}}, "in_rev-vdW-DF2": {"apart": {"C6H6*": "C to 1 Ir (×6)", "cyclo[CCHCHCHCHCH]*": "C to 2 Ir; C to 1 Ir (×5)", "H*": "H to 2 Ir"}, "along_the_path": {"before": {"eV_against_the_top_on_the_structures_mesh": -1.37, "parting_C3–H4_Å": 1.09, "bonded": "C to 1 Ir (×6)"}, "top": {"eV_against_the_top_on_the_structures_mesh": 0.0, "parting_C3–H4_Å": 1.55, "bonded": "C to 1 Ir (×5); C to 2 Ir; H to 1 Ir"}, "after": {"eV_against_the_top_on_the_structures_mesh": -0.55, "parting_C3–H4_Å": 2.65, "bonded": "C to 1 Ir (×5); C to 2 Ir; H to 2 Ir"}}, "at_the_top": {"bonds_to_the_slab_Å": {"C1–Ir(s)": [2.16], "C3–Ir(s)": [2.04, 2.33], "H4–Ir(s)": [1.66], "C5–Ir(s)": [2.12], "C7–Ir(s)": [2.24], "C9–Ir(s)": [2.23], "C11–Ir(s)": [2.2]}, "own_bonds_Å": {"C1–C3": 1.49, "C3–C5": 1.44, "C5–C7": 1.44, "C7–C9": 1.47, "C1–C11": 1.47, "C9–C11": 1.43}, "bader_charge_e": -0.17, "bader_charges_e": {"C1": -0.08, "C3": -0.18, "C5": -0.08, "C7": -0.07, "C9": -0.07, "C11": -0.08}, "work_function_eV": {"clean": 5.81, "with_it": 4.72}, "d_band_centre_of_the_bonded_atoms_when_clean_eV": -2.02, "largest_move_of_a_slab_atom_Å": 0.25, "wavenumbers_cm-1": "844i 135 172 191 318 371 416 475 495 523 560 571 621 797 819 829 854 868 896 921 957 979 1069 1119 1175 1266 1315 1328 1362 1397 1909 2962 3056 3068 3076 3078", "structure_Å": "C1 0.00 0.00 1.94; H2 0.83 0.16 2.64; C3 -0.27 -1.44 1.69; H4 1.03 -2.28 1.81; C5 -1.41 -2.13 2.26; H6 -1.37 -3.15 2.64; C7 -2.60 -1.31 2.27; H8 -3.52 -1.74 2.67; C9 -2.49 0.16 2.21; H10 -3.34 0.72 2.61; C11 -1.21 0.80 2.17; H12 -1.10 1.80 2.59; Ir(s) 0.76 0.74 0.06; Ir(s) -2.00 -1.99 0.22; Ir(s) 0.94 -2.06 0.17; Ir(s) -2.04 0.84 0.14"}}, "notes": ["No barrier was sought between the gas and its adsorbed state."], "run_times": ["a search for a fragment's poses with the learned potential PET-MAD (92 atoms): 662 s on 16 vCPUs (AMD EPYC).", "a search for a step's saddles with the learned potential PET-MAD (92 atoms): 1,900 s on 16 vCPUs (Intel Xeon).", "rev-vdW-DF2 search for a saddle and its ends in our DFT code, with the learned potential PET-MAD choosing the steps (92 atoms): 2,434 s on 16 vCPUs (Intel Xeon).", "rev-vdW-DF2 relaxation of a slab in our DFT code (80 atoms): 58 s on 16 vCPUs (Intel Xeon).", "rev-vdW-DF2 single point on a slab in our DFT code, with a search for lower electronic states, 3 runs (80 to 92 atoms): 29 to 641 s each on 16 vCPUs (AMD EPYC).", "r²SCAN+rVV10 single point on a slab in our DFT code, with a search for lower electronic states, 2 runs (80 to 92 atoms): 193 to 392 s each on 16 vCPUs (AMD EPYC, Intel Xeon).", "optB88-vdW single point on a slab in our DFT code, with a search for lower electronic states, 2 runs (80 to 92 atoms): 49 to 123 s each on 16 vCPUs (AMD EPYC, Intel Xeon).", "RPBE single point on a slab in our DFT code, with a search for lower electronic states, 2 runs (80 to 92 atoms): 56 to 119 s each on 16 vCPUs (AMD EPYC, Intel Xeon).", "searches for saddles and their ends with a learned potential, and not DFT (92 atoms): 17 s on one shared H100.", "rev-vdW-DF2 force constants of an adsorbate by finite differences in our DFT code, 2 runs (92 atoms): 1,019 to 2,266 s each on 16 vCPUs (AMD EPYC, Intel Xeon)."]}